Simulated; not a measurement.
{"formula": "Ca2BiO2(AsO4)", "space_group": "Cmc2_1", "property": "point defect", "of": {"defect": "Mo on As's site"}, "method": {"name": "r²SCAN supercell at one k-point, searched from several starting structures in PBEsol, relaxed in VASP, given its energies by single points in our DFT code, corrected for its size, and set against HSE06's band edges", "program": "VASP 6.6.1 for the supercells' structures, with our DFT code for their energies, our DFT code for the band edges and the permittivity, and pydefect 0.10.1 for the correction", "known_error": "Twenty donors' levels were 0.15 eV from measured ones on average, but the seven deeper than 0.1 eV were 0.4 off and the worst 1.4; formation energies were 0.5 eV off for Schottky and Frenkel pairs, nearly all in halides, and a like calculation of neutral oxygen vacancies was 0.8 eV off. All those tests but the oxygen vacancies' had VASP's energies for the supercells, and not our DFT code's. The cells weren't relaxed again in our DFT code, which would usually change the energies only slightly. A capture's relaxation and emission peak are more sensitive to that."}, "notes": ["Charges from +2 to −1 were calculated, in a supercell of 80 atoms whose images lie 10.5 Å apart. There, at one mean-value k-point, away from Γ, VASP relaxed 13 defect structures with PBEsol, and then, with r²SCAN, the best at each charge that the defect held. A relaxation stops, often at its first step in the second functional, once it is predicted to gain under 4 meV more in the first or 8 meV in the second, and that gain is counted. One that runs out of steps may have up to 50 meV left. The size correction (after Kumagai and Oba) uses a static permittivity of 9.8 to 14.9 by axis.", "Where Mo has a partly filled d or f shell, its levels are less sure, since r²SCAN misplaces such a shell.", "The remaining notes are on the crystal's structure and ground state.", "With spin–orbit coupling a gap in r²SCAN is usually too narrow, so it needn't be nearer the real one than the gap without."], "caution": "Some of these results are doubtful; see the notes after them.", "structure": {"cell": {"a": 8.872, "b": 11.927, "c": 5.553}, "sites": [["Ca", "8b", 0.1973, 0.1061, 0], ["Bi", "4a", 0, 0.4099, 0.0096], ["As", "4a", 0, 0.1821, 0.4561], ["O", "4a", 0, 0.0522, 0.3276], ["O", "4a", 0, 0.1823, 0.7599], ["O", "8b", 0.1523, 0.4977, 0.7498], ["O", "8b", 0.1566, 0.2447, 0.344]], "relaxed_in": "r²SCAN", "starting_structure": "a measured one from the Crystallography Open Database"}, "values": {"host_band_gap_eV": 4.53, "stable_charges": [1, 0, -1], "transition_levels": [{"charges": "+1/0", "above_valence_band_eV": 2.98, "below_conduction_band_eV": 1.54}, {"charges": "0/-1", "above_valence_band_eV": 3.78, "below_conduction_band_eV": 0.75}], "formation_energy_with_fermi_level_at_valence_band_top_eV": {"+1": -1.77, "0": 1.21, "-1": 4.99}, "formation_energy_with_fermi_level_in_mid_gap_eV": 0.49, "growth_for_these_energies": {"favours_the_defect": "most", "chemical_potentials_from_elements_at_0_K_eV": {"Mo": -3.4, "As": -1.27}, "in_equilibrium_with": ["elemental Bi", "solid CaBi₂O₄ from the Materials Project", "solid Ca₃MoO₆ from Alexandria", "solid CaMoO₄ from the Materials Project"]}, "unpaired_electrons": {"+1": 0, "0": 1, "-1": 0}, "capture_of_a_carrier": {"charge_before": 0, "captures": "hole", "zero_phonon_line_eV": 2.99, "relaxation_energy_eV": 1.4, "mean_phonon_energy_meV": 65, "huang_rhys_factor": null, "classical_barrier_to_nonradiative_capture_eV": null, "emission_peak_if_radiative_eV": 1.59, "emission_width_at_300_K_eV": 0.77}}, "ground_state": {"method": "r²SCAN", "program": "our DFT code", "energy_above_hull_meV_per_atom": 0, "magnetic_order": "none"}, "notes_on_the_results": {"notes": ["Aligned by the mean electrostatic potential, HSE06's valence-band top lies 0.47 eV below r²SCAN's, and its conduction-band bottom 0.28 eV above r²SCAN's, whose gap is 3.78 eV with the supercell's settings. These values leave out spin–orbit coupling, which narrows the ground state's gap by 0.35 eV. Unless it is said below, a deep level stays put while those edges move, so its depth changes by that edge's shift.", "The formation energies and levels are from single points in our DFT code with r²SCAN, at the same k-point, on the structures that VASP relaxed: the perfect cell's and the defect's at charges of +1, 0 and −1. The elements' energies are our DFT code's too, as the chemical potentials are. The structures, the spins, the orbitals that decide which states count and the relaxation that follows a capture are VASP's. So are r²SCAN's own gap and band edges above, and the energy by which the perfect crystal traps a carrier, which therefore compares only roughly with the energies here.", "At a charge of +1, it has 4 O at 1.77 Å, where As had 4 O at 1.70 Å. At a charge of 0, with one unpaired electron and 79% of the atoms' spin on one Mo, it has 4 O at 1.83 Å, where As had 4 O at 1.70 Å. At a charge of −1, it has 4 O at 1.87 Å, where As had 4 O at 1.70 Å.", "At a charge of 0 the defect can capture a hole from the valence-band top, which frees 2.99 eV. The atoms then move, by 3.2 amu^½ Å in mass-weighted distance, and give 1.40 eV to phonons, so the emission peaks at 1.59 eV. Of that relaxation, 0.34 eV is the correction for the cell's size, mostly for the ions' polarisation beyond it. The motion and its forces are only those within the cell. By the forces that set off that motion, the phonons' mean energy is 65 meV. That makes the band 0.71 eV wide at half its height in the cold, and 0.77 eV at 300 K. The classical barrier to capture and the Huang–Rhys factor are too sensitive to the small forces that were left on the initial structure to be given. Any error in HSE06's gap passes into these energies. Stiff modes rule the phonons' mean energy, so a Huang–Rhys factor made from it would be a lower bound. This isn't the light of a transition within Mo's own d or f shells, which wasn't calculated. The hole is taken from its band's edge, though by this method it first traps itself in this crystal, by 0.53 eV, which would lower the zero-phonon line by as much. In our tests in GaN, this method's emission peaks were 0.15 to 0.9 eV too low.", "O₂ is taken as no richer than at 1000 K and 1 bar, and all else is at 0 K. With the Fermi level less than 1.77 eV above the valence-band top its energy is below zero, so it would form until it had pushed the Fermi level back.", "By this method, the last electron at a charge of −1 is bound hardly more deeply, if at all, than one that traps itself in the perfect crystal, which gains 0.82 eV with its self-interaction avoided. So it may belong or pass to the host, and that charge may not be stable. Each charge's spin was chosen at a k-point that splits degenerate levels, and in PBEsol unless another came close there, so a higher one may be the true one. Only the nearest neighbours are listed, so longer bonds may be left out. In such a compound of Bi, HSE06's gap may be too wide as well as too narrow, and the levels' depths err with it. The edges' error also passes into the formation energies of charged states, and of those with a shallow or localised carrier.", "The remaining notes are on the crystal's structure and ground state.", "Without spin–orbit coupling, a wide gap in r²SCAN of an oxide of Bi is typically within about 10% of the measured edge of absorption."]}, "run_times": {"this_property": ["Our DFT code, r²SCAN single point, 5 runs: from 14 s (20 atoms, 36 k-points) to 42 s (80 atoms, 1 k-point, spin-polarised) on 4 vCPUs, summing to 2.3 min.", "Our DFT code, HSE06 single point with band energies (20 atoms, 36 k-points, bands at 2 k-points): 82 s on 16 vCPUs (AMD EPYC).", "Our DFT code, r²SCAN single point with band energies (20 atoms, 64 k-points, bands at 4 k-points): 23 s on 4 vCPUs (AMD EPYC).", "Our DFT code, r²SCAN DFPT Γ-point phonons, permittivity and Born charges with their ground state (20 atoms, 36 k-points, further k-points of its own for the field's response): 98 s on 4 vCPUs (AMD EPYC 9R45).", "pydefect, finite-size charge corrections, 14 runs: 2 to 3 s each on 4 vCPUs, summing to 29 s.", "Its runs, timed or not, include those on the perfect crystal, and any on an element, but not those behind its hull of competing phases."]}}